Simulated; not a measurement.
{"formula": "Bi12GeO20", "space_group": "I23", "property": "the elastic constants, and the bulk, shear and Young's moduli", "method": {"name": "small strains, starting from the crystal as relaxed in RPBE", "program": "our DFT code", "run_in": "RPBE", "as_run": ["Our DFT code strained the relaxed crystal, in RPBE."], "in_general": "The cell is strained slightly along each independent direction, its atoms are relaxed, and the elastic constants are read from the stresses, in the ground state's own method and magnetic order. The moduli are Hill's means for a dense polycrystal at 0 K. They say how a perfect crystal gives at first, and nothing of when it yields or breaks. Our DFT code, VASP or ABINIT gives the forces and stresses, and our own scripts fit the constants to them. Outside our DFT code they also relax the atoms, and they correct VASP's stress for its cutoff."}, "notes": ["Our DFT code strained the relaxed crystal, in RPBE."], "values": {"bulk_modulus_in_GPa": 38, "shear_modulus_in_GPa": 16, "Young's_modulus_in_GPa": 43}, "structure": {"cell": {"a": 10.511}, "sites": [["Bi", "24f", 0.0192, 0.1793, 0.6826], ["Ge", "2a", 0, 0, 0], ["O", "8c", 0.0996, 0.0996, 0.0996], ["O", "8c", 0.3041, 0.3041, 0.3041], ["O", "24f", 0.0111, 0.3677, 0.2587]], "relaxed_in": "RPBE", "starting_structure": "a measured one from the Crystallography Open Database"}, "notes_on_the_results": {"notes": ["Elastic constants in GPa (atoms relaxed under strains of about 1%): C₁₁ = 78.4, C₁₂ = 17.1, C₄₄ = 10.5.", "A polycrystal, by Hill's mean: bulk modulus 37.5 GPa, shear modulus 16.4 GPa, Young's modulus 42.9 GPa, Poisson's ratio 0.31."]}, "run_times": {"this_calculation": ["Our DFT code, RPBE relaxation in a fixed cell for the elastic constants, 3 runs (33 atoms, 32 k-points): from 7 s (1 step) to 4.0 min (15 steps) on 16 vCPUs, summing to 6.6 min."]}}